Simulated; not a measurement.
{"formula": "Sr4Tl2N", "space_group": "I4_1/amd", "property": "electric field gradients and quadrupole couplings", "method": {"name": "r²SCAN", "program": "dft", "known_error": "In our tests on 74 crystals, 83 quadrupole couplings of various elements lay typically 10% from the measured ones, and within 25% four times in five, though small ones can be far off."}, "notes": ["The gradients are for atoms at rest. Vzz is the tensor's principal value of largest size. A coupling is the size of eQVzz/h, for the isotope's tabulated quadrupole moment Q (Stone, IAEA, INDC(NDS)-0833, 2021). A site's number counts its element's sites in the structure's order.", "Spin–orbit coupling is left out, which can move the gradients at and beside Tl. In our tests it moved some heavy elements' by next to nothing, and Bi's in Bi₂Se₃ by over half.", "We haven't compared a gradient at Tl with measurement, so the known error doesn't cover it."], "caution": "Some of these results are doubtful; see the notes after them.", "values": {"sites": {"Sr1": {"Vzz_1e21_V_per_m2": -19.0, "asymmetry": 0.02, "isotope": "87Sr", "quadrupole_coupling_size_MHz": 140, "highest_NQR_line_MHz": 23.4}, "Sr2": {"Vzz_1e21_V_per_m2": -8.65, "asymmetry": 0.18, "isotope": "87Sr", "quadrupole_coupling_size_MHz": 63.8, "highest_NQR_line_MHz": 10.6}, "Tl": {"Vzz_1e21_V_per_m2": -15.2, "asymmetry": 0.18}, "N": {"Vzz_1e21_V_per_m2": -0.64, "asymmetry": 0.0, "Vzz_axis": "along c (towards a neighbouring Sr)", "isotope": "14N", "quadrupole_coupling_size_MHz": 0.318, "highest_NQR_line_MHz": 0.239}}}, "structure": {"origin_choice": 2, "cell": {"a": 5.242, "c": 30.538}, "sites": [["Sr", "8e", 0, 0.25, 0.1255], ["Sr", "8e", 0, 0.25, 0.7924], ["Tl", "8e", 0, 0.25, 0.286], ["N", "4a", 0, 0.75, 0.125]], "relaxed_in": "r²SCAN", "starting_structure": "a calculated one, made by putting other elements into a structure from the Materials Project or the Crystallography Open Database and relaxing it with the learned potential PET-OMat"}, "ground_state": {"method": "r²SCAN", "program": "dft", "energy_above_hull_meV_per_atom": 0, "magnetic_order": "none"}, "notes_on_the_results": {"notes": ["By Löwdin's projections, N's p orbital along the axis of Vzz holds 1.42 electrons, and the two across it 1.41 each on average. These counts move charge from anions to cations, so they compare only between sites with like neighbours, and to about 0.03 electron. In our tests an imbalance of under 0.2 electron followed the gradient poorly.", "At Sr1, Sr2 and Tl, a coarser mesh of k-points may change the gradient by up to a quarter, or by 0.04 × 10²¹ V/m² where it is small."]}, "run_times": {"this_property": ["r²SCAN single point with electric field gradients (14 atoms, 576 k-points): 11 s on 16 vCPUs (Intel Xeon).", "r²SCAN single point with electric field gradients (14 atoms, 200 k-points): 22 s on 4 vCPUs (Intel Xeon).", "r²SCAN single point (14 atoms, 200 k-points, spin-polarised): 51 s on 16 vCPUs (Intel Xeon).", "Together these used 18 vCPU-minutes."]}}